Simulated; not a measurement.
{"formula": "NdZn11", "space_group": "I4_1/amd", "property": "vacancy", "of": {"defect": "Nd vacancy", "charge": 0}, "method": {"name": "r²SCAN supercell, relaxed in a fixed cell", "program": "our DFT code", "known_error": "In 25 pure metals the vacancy's energy was 0.3 eV from the measured one on average and up to 1.1 eV off; no alloy or metallic compound was checked, and of magnetic compounds only two oxides, whose O vacancies were 0.3 and 0.9 eV too high."}, "notes": ["It is in a supercell of 72 atoms that repeats every 10.5 Å.", "Its cell was run without spin, so no moment was looked for.", "The 4f electrons of Nd are held in the core, so their moments are left out, and their number can't change beside a vacancy.", "In the compound the chemical potential of Nd is at most its element's, and wherever it is lower, the vacancy costs less by as much.", "The remaining notes are on the crystal's structure and ground state.", "Nd is calculated as trivalent, with its 4f electrons held in the core, so their moment and levels are left out. Its PAW file is pslibrary's, regenerated with an added f projector that was set by agreement with VASP."], "caution": "Some of these results are doubtful; see the notes after them.", "values": {"formation_energy_with_its_atom_put_in_its_element_eV": 3.44, "the_same_with_no_atom_moved_eV": 3.5, "element_as": "double hcp Nd (space group P6_3/mmc)", "change_of_net_moment_without_4f_moments_muB": null}, "structure": {"origin_choice": 2, "cell": {"a": 10.49, "c": 6.749}, "sites": [["Nd", "4a", 0, 0.75, 0.125], ["Zn", "4b", 0, 0.25, 0.375], ["Zn", "8d", 0, 0, 0.5], ["Zn", "32i", 0.1223, 0.0441, 0.1787]], "relaxed_in": "r²SCAN", "starting_structure": "a measured one from the Crystallography Open Database"}, "ground_state": {"method": "r²SCAN", "program": "our DFT code", "energy_above_hull_meV_per_atom": 0, "magnetic_order_without_4f_moments": "none"}, "notes_on_the_results": {"notes": ["The energy with no atom moved is rough, since it adds the gain by relaxing as found on the relaxation's coarser k-points.", "Relaxing moves the nearest atoms: 22 Zn by 0.02 Å inwards on average.", "The final run's finer k-points lowered the vacancy's energy by 0.18 eV, which is included. A learned potential (PET-OMat) gave DFT its first guess, and found no other low minimum by pushing the atoms around this vacancy.", "The remaining notes are on the crystal's structure and ground state.", "Learned potentials relaxed some other structures of this formula and put them higher, and DFT didn't calculate them, so one may still be lower."]}, "run_times": {"this_property": ["The learned potential PET-OMat, relaxations of a supercell with a vacancy (71 atoms, 1 defect position): 34 s on 16 vCPUs (AMD EPYC).", "Our DFT code, r²SCAN relaxation in a fixed cell, 2 runs (16 k-points, 4 steps): 30 s (71 atoms) and 36 s (72 atoms) on 16 vCPUs (AMD EPYC).", "Our DFT code, r²SCAN single point, 3 runs: from 31 s (71 atoms, 16 k-points) to 2.0 min (71 atoms, 147 k-points) on 16 vCPUs (AMD EPYC), summing to 4.5 min.", "Our DFT code, r²SCAN single point (24 atoms, 48 k-points): 17 s on 4 vCPUs (AMD EPYC).", "Together these used 1.7 vCPU-hours.", "Its runs, timed or not, include those on the perfect crystal, but not any shared ones behind its element's energy."]}}